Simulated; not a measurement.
{"subject": "A step of wet etching: the Si–N bond of Si(NH₂)₃–NH₂, attacked in water by HF, with 2 further water molecules", "context": "The cluster is a free molecule that stands for one site of silicon nitride, with no lattice to hold it. The etchant is met in dilute HF. Clusters and etchants are crossed systematically, so this needn't be a workable etch, and one step's rate isn't a film's etch rate.", "cluster_smiles": "N[Si:1](N)(N)[NH2:2]", "etchant_smiles": "[FH:3]", "numbered_atoms": "1 is the centre, 2 leaves it, and 3 or an atom like it attacks. Protons on N, O, S and halogens are free to move, so the names are of the starting forms.", "total_charge": 0, "method": {"search": "A learned potential (OrbMol-v2), with a correction for the solvent that we fitted to DFT, searched at random for the complexes, intermediates and saddles, with protons passing directly or by way of the other molecules. It kept only paths on which the named etchant breaks the named bond, though a water may bind the centre too, and which leave the cluster's other bonds whole. So an attack by another of the molecules, on another bond or on a capping group may be faster. Most of that search ran on a quicker network that we taught to copy the potential, which then refined the lowest. All structures are closed shells, so no path by way of radicals, or of the solid's own electrons and holes, was searched.", "structures_and_vibrations": "B3LYP-D4 in PySCF, in a C-PCM continuum of water with SMD's radii (but at least 2 Å for metals), then converged the lowest candidates, followed each saddle downhill to both its ends by relaxations in short steps, and gave the vibrations, by differences of its forces. Its basis is def2-SVP on H to F, and def2-TZVP on heavier atoms without the main groups' f functions, with diffuse functions on N, chalcogens and halogens. Every structure, vibration and energy here is from DFT or beyond. ", "energies": "Final energies are single points by PySCF, in the def2-TZVPD basis with density fitting, in SMD's continuum of water at 25 °C, with SMD18's radii for Br and I and at least 2 Å for each metal. Elements past Kr have def2's scalar-relativistic core potentials, and there is no other relativity, no spin–orbit coupling and no counterpoise correction. The second continuum is C-PCM, with 1.2 times the van der Waals radii (1.32 Å for H, and at least 2.4 Å for metals) and no surface tensions. The values in a vacuum are on the same structures. There most ions with two or more negative charges don't bind their last electrons, which only the basis holds in. CCSD(T) is a composite estimate of its basis limit in a vacuum, with ωB97M-V's solvation energy added: Hartree–Fock in quadruple zeta, MP2's correlation extrapolated from triple and quadruple zeta (both by PySCF), and Psi4's DLPNO-CCSD(T) less its local MP2 in triple zeta, with its normal cut-offs, but for a tight one on pairs and looser ones on triples. The bases are jun-cc-pV(n+d)Z for H, B to F and Al to Cl, cc-pwCVnZ for the d block, and aug-cc-pwCVnZ less its highest diffuse shell for the heavier p block, with core potentials from Cu on. The d block's outer cores and the heavier p block's d shells are correlated, and other cores are frozen. On 14 small reactions of ours, the local approximation was 0.014 eV (0.6% of their mean size) from canonical CCSD(T) on average, and at most 0.04 eV (3%), and bound every complex a little too weakly.", "charges_and_bond_orders": "Charges, Wiberg's bond orders (both in intrinsic atomic orbitals) and frontier levels are ωB97M-V's in SMD. Atoms are numbered by their lines in that point's own structure, and angles are in degrees.", "free_energies": "A free energy adds to each method's energy the zero-point and thermal terms of a rigid rotor and harmonic oscillator, with Grimme's free-rotor entropy for soft modes, at 1 mol/L. Each state is the lowest arrangement that was found for it, with no symmetry number or entropy of conformers, so values are for one bond. Changes of conformer and of hydrogen bonds, the moves of protons away from an intermediate's centre or within the reactants' and products' complexes, and a metal's uptake of water are all taken to be fast.", "barriers_and_rates": "The barrier is the largest rise in free energy along the path, from the separate reactants, their complex, or any intermediate that is reached before that rise's top. B3LYP-D4, with estimated thermal terms, judges which minima off the path are so reached. But where such a minimum seemed deep enough to raise the barrier, and its way in lay within about 30 kJ/mol of that top, ωB97M-V at 25 °C settles it for all methods. Every method's barrier is along the path that is lowest by ωB97M-V, which needn't be its own lowest. Rates are Eyring's, with no tunnelling or recrossing. The continuum is that of pure water at 25 °C at every temperature, which is a rough stand-in for a hot or concentrated bath, and its own entropy is counted in the energy. Bringing molecules together costs a gas's entropy here, so a barrier from the separate reactants probably grows too fast with temperature, by roughly 15 kJ/mol in 100 K, and these rates give no reliable activation energy."}, "known_errors": "These calculations missed their check against measurements, in every method. On 31 measured rates of molecules in water, ωB97M-V's barriers are 13 kJ/mol (17%) off on average, which is over a hundredfold in rate. It orders 49 of 53 clearly different pairs of molecules' rates rightly, but its differences are about as far off as the measured ones are large. Against 19 etch rates of Si, Ge and their compounds, each taken as one site's barrier, it's 27 kJ/mol (30%) off, and orders only 16 of 21 clear pairs rightly, so it doesn't predict selectivities. Its 22 activation energies are 30 kJ/mol (51%) too low on average. No molecule tested an oxidation, fluoride's attack on Si, or any bond of Si or Ge but Si–O, and nothing tested HfO₂, ZrO₂, a low-k film or any III–V compound but AlN. For Si–N bonds, ωB97M-V's barriers are 38 kJ/mol (40%) too low on average against six etch rates of silicon nitride, and they wrongly make it faster than silica in dilute HF. In our own tests, three new searches in place of the one, with an earlier and less thorough way of following them up, moved 102 barriers by 4 kJ/mol (6%) on average, 13 of them by over 10, and by at most 26. Converging and vibrating the structures again in a triple-zeta basis on every atom moved 21 smaller cases' barriers by 1.2 kJ/mol (1.4%) on average, and by at most 4. The forces leave out the grid's response. Adding it, on a finer grid, moved 34 structures' free energies by 0.3 kJ/mol on average (0.4% of a typical barrier), and by at most 3.", "separate_reactants": {"about": "The zero of every level is the cluster alone at 1 mol/L, and the etchant together with its waters at 1 mol/L, each in the continuum.", "cluster": {"centre": "Si2", "centre's_charge": 1.73, "centre's_neighbours": [{"atoms": "Si2–N5", "group": "NH₂, which leaves", "length_ang": 1.724, "bond_order": 0.8, "charge": -1.06, "hydrogen_bonds_accepted": 0}, {"atoms": "Si2–N1", "group": "NH₂", "length_ang": 1.724, "bond_order": 0.8, "charge": -1.06, "hydrogen_bonds_accepted": 0, "angle_from_the_leaving_atom": 103}, {"atoms": "Si2–N3", "group": "NH₂", "length_ang": 1.724, "bond_order": 0.8, "charge": -1.06, "hydrogen_bonds_accepted": 0, "angle_from_the_leaving_atom": 103}, {"atoms": "Si2–N4", "group": "NH₂", "length_ang": 1.724, "bond_order": 0.8, "charge": -1.06, "hydrogen_bonds_accepted": 0, "angle_from_the_leaving_atom": 123}], "highest_filled_eV": -9.204, "lowest_empty_eV": 0.841}, "etchant_with_its_waters": {"molecules": "HF + 2 H₂O", "highest_filled_eV": -11.916}}, "mechanism": "associative: the centre takes a new group, and the bond breaks afterwards", "lowest_path_found": [{"point": "the reactants' complex", "molecules": "SiH₉N₄⁺ + F⁻ + 2 H₂O", "free_energy_at_25_C_kJ_per_mol": {"ωB97M-V": -1.8, "PBE0-D3(BJ)": -8.7, "r²SCAN-D4": -11.7, "LC-ωPBE-D3(BJ)": -7.4, "CCSD(T)": 4.5, "ωB97M-V in C-PCM": 12.8}, "energy_without_thermal_terms_by_ωB97M-V_kJ_per_mol": -58.8, "centre": "Si2", "centre's_charge": 1.78, "centre's_neighbours": [{"atoms": "Si2–N5", "group": "NH₂, which leaves", "length_ang": 1.684, "bond_order": 0.9, "charge": -1.04, "hydrogen_bonds_accepted": 0}, {"atoms": "Si2–N1", "group": "NH₃", "length_ang": 1.839, "bond_order": 0.56, "charge": -0.82, "hydrogen_bonds_accepted": 0, "angle_from_the_leaving_atom": 114}, {"atoms": "Si2–N3", "group": "NH₂", "length_ang": 1.718, "bond_order": 0.8, "charge": -1.03, "hydrogen_bonds_accepted": 1, "angle_from_the_leaving_atom": 107}, {"atoms": "Si2–N4", "group": "NH₂", "length_ang": 1.698, "bond_order": 0.86, "charge": -1.05, "hydrogen_bonds_accepted": 0, "angle_from_the_leaving_atom": 109}]}, {"point": "saddle 1", "what": "Between the two ends of its descents, Si2–F6 forms.", "unstable_mode_per_cm": "160i", "that_mode_mostly_changes": ["Si2–F6"], "free_energy_at_25_C_kJ_per_mol": {"ωB97M-V": 3.9, "PBE0-D3(BJ)": 9.1, "r²SCAN-D4": -0.1, "LC-ωPBE-D3(BJ)": 4.3, "CCSD(T)": 10.3, "ωB97M-V in C-PCM": 18.3}, "energy_without_thermal_terms_by_ωB97M-V_kJ_per_mol": -46.8, "centre": "Si2", "centre's_charge": 1.75, "centre's_neighbours": [{"atoms": "Si2–N5", "group": "NH₂, which leaves", "length_ang": 1.732, "bond_order": 0.79, "charge": -1.06, "hydrogen_bonds_accepted": 0}, {"atoms": "Si2–N1", "group": "NH₃", "length_ang": 1.878, "bond_order": 0.49, "charge": -0.78, "hydrogen_bonds_accepted": 0, "angle_from_the_leaving_atom": 102}, {"atoms": "Si2–N3", "group": "NH₂", "length_ang": 1.702, "bond_order": 0.85, "charge": -1.04, "hydrogen_bonds_accepted": 0, "angle_from_the_leaving_atom": 102}, {"atoms": "Si2–N4", "group": "NH₂", "length_ang": 1.703, "bond_order": 0.85, "charge": -1.04, "hydrogen_bonds_accepted": 0, "angle_from_the_leaving_atom": 101}, {"atoms": "Si2–F6", "group": "F", "length_ang": 2.292, "bond_order": 0.17, "charge": -0.68, "hydrogen_bonds_accepted": 2, "angle_from_the_leaving_atom": 177}]}, {"point": "intermediate 1", "what": "an adduct", "molecules": "SiH₉N₄F + 2 H₂O", "free_energy_at_25_C_kJ_per_mol": {"ωB97M-V": -45.9, "PBE0-D3(BJ)": -47.7, "r²SCAN-D4": -54.3, "LC-ωPBE-D3(BJ)": -45.8, "CCSD(T)": -45.2, "ωB97M-V in C-PCM": -35.7}, "energy_without_thermal_terms_by_ωB97M-V_kJ_per_mol": -117.3, "note": "It's the same molecule as intermediate 2, but for its conformer and any protons away from the centre, with a like group named as the one that leaves. So no saddle need be crossed between them.", "centre": "Si2", "centre's_charge": 1.78, "centre's_neighbours": [{"atoms": "Si2–N5", "group": "NH₂, which leaves", "length_ang": 1.758, "bond_order": 0.73, "charge": -1.01, "hydrogen_bonds_accepted": 1}, {"atoms": "Si2–N1", "group": "NH₂", "length_ang": 1.728, "bond_order": 0.8, "charge": -1.05, "hydrogen_bonds_accepted": 0, "angle_from_the_leaving_atom": 123}, {"atoms": "Si2–N3", "group": "NH₃", "length_ang": 2.036, "bond_order": 0.39, "charge": -0.77, "hydrogen_bonds_accepted": 0, "angle_from_the_leaving_atom": 87}, {"atoms": "Si2–N4", "group": "NH₂", "length_ang": 1.765, "bond_order": 0.72, "charge": -1.0, "hydrogen_bonds_accepted": 1, "angle_from_the_leaving_atom": 117}, {"atoms": "Si2–F6", "group": "F", "length_ang": 1.714, "bond_order": 0.49, "charge": -0.66, "hydrogen_bonds_accepted": 0, "angle_from_the_leaving_atom": 92}]}, {"point": "intermediate 2", "what": "an adduct", "molecules": "SiH₉N₄F + 2 H₂O", "free_energy_at_25_C_kJ_per_mol": {"ωB97M-V": -45.6, "PBE0-D3(BJ)": -47.4, "r²SCAN-D4": -54.0, "LC-ωPBE-D3(BJ)": -45.5, "CCSD(T)": -45.0, "ωB97M-V in C-PCM": -35.4}, "energy_without_thermal_terms_by_ωB97M-V_kJ_per_mol": -117.4, "note": "It's the same molecule as intermediate 1, but for its conformer and any protons away from the centre, with a like group named as the one that leaves. So no saddle need be crossed between them.", "centre": "Si2", "centre's_charge": 1.78, "centre's_neighbours": [{"atoms": "Si2–N5", "group": "NH₃, which leaves", "length_ang": 2.037, "bond_order": 0.39, "charge": -0.77, "hydrogen_bonds_accepted": 0}, {"atoms": "Si2–N1", "group": "NH₂", "length_ang": 1.765, "bond_order": 0.72, "charge": -1.0, "hydrogen_bonds_accepted": 1, "angle_from_the_leaving_atom": 87}, {"atoms": "Si2–N3", "group": "NH₂", "length_ang": 1.759, "bond_order": 0.73, "charge": -1.01, "hydrogen_bonds_accepted": 1, "angle_from_the_leaving_atom": 87}, {"atoms": "Si2–N4", "group": "NH₂", "length_ang": 1.728, "bond_order": 0.8, "charge": -1.05, "hydrogen_bonds_accepted": 0, "angle_from_the_leaving_atom": 89}, {"atoms": "Si2–F6", "group": "F", "length_ang": 1.714, "bond_order": 0.49, "charge": -0.66, "hydrogen_bonds_accepted": 0, "angle_from_the_leaving_atom": 178}]}, {"point": "saddle 2", "what": "Between the two ends of its descents, Si2–N5 breaks.", "unstable_mode_per_cm": "83i", "that_mode_mostly_changes": ["Si2–N5"], "free_energy_at_25_C_kJ_per_mol": {"ωB97M-V": -31.6, "PBE0-D3(BJ)": -28.8, "r²SCAN-D4": -36.6, "LC-ωPBE-D3(BJ)": -25.2, "CCSD(T)": -28.5, "ωB97M-V in C-PCM": -24.6}, "energy_without_thermal_terms_by_ωB97M-V_kJ_per_mol": -89.6, "centre": "Si2", "centre's_charge": 1.83, "centre's_neighbours": [{"atoms": "Si2–N5", "group": "NH₃, which leaves", "length_ang": 2.771, "bond_order": 0.11, "charge": -0.85, "hydrogen_bonds_accepted": 0}, {"atoms": "Si2–N1", "group": "NH₂", "length_ang": 1.732, "bond_order": 0.76, "charge": -1.02, "hydrogen_bonds_accepted": 1, "angle_from_the_leaving_atom": 81}, {"atoms": "Si2–N3", "group": "NH₂", "length_ang": 1.728, "bond_order": 0.77, "charge": -1.02, "hydrogen_bonds_accepted": 1, "angle_from_the_leaving_atom": 79}, {"atoms": "Si2–N4", "group": "NH₂", "length_ang": 1.706, "bond_order": 0.84, "charge": -1.05, "hydrogen_bonds_accepted": 0, "angle_from_the_leaving_atom": 80}, {"atoms": "Si2–F6", "group": "F", "length_ang": 1.652, "bond_order": 0.57, "charge": -0.62, "hydrogen_bonds_accepted": 0, "angle_from_the_leaving_atom": 176}]}, {"point": "the products' complex", "molecules": "SiH₈N₃OF + NH₃ + H₂O", "free_energy_at_25_C_kJ_per_mol": {"ωB97M-V": -95.0, "PBE0-D3(BJ)": -91.1, "r²SCAN-D4": -102.7, "LC-ωPBE-D3(BJ)": -92.9, "CCSD(T)": -94.2, "ωB97M-V in C-PCM": -85.0}, "energy_without_thermal_terms_by_ωB97M-V_kJ_per_mol": -160.3, "centre": "Si2", "centre's_charge": 1.81, "centre's_neighbours": [{"atoms": "Si2–N5", "group": "NH₃, which leaves", "length_ang": 4.432, "bond_order": 0, "charge": -0.84, "hydrogen_bonds_accepted": 1}, {"atoms": "Si2–N1", "group": "NH₂", "length_ang": 1.749, "bond_order": 0.73, "charge": -1.02, "hydrogen_bonds_accepted": 1}, {"atoms": "Si2–N3", "group": "NH₃", "length_ang": 2.007, "bond_order": 0.4, "charge": -0.77, "hydrogen_bonds_accepted": 0}, {"atoms": "Si2–N4", "group": "NH₂", "length_ang": 1.721, "bond_order": 0.81, "charge": -1.05, "hydrogen_bonds_accepted": 0}, {"atoms": "Si2–F6", "group": "F", "length_ang": 1.714, "bond_order": 0.49, "charge": -0.66, "hydrogen_bonds_accepted": 0}, {"atoms": "Si2–O8", "group": "OH", "length_ang": 1.688, "bond_order": 0.68, "charge": -0.93, "hydrogen_bonds_accepted": 0}], "imaginary_modes_counted_as_real_per_cm": ["9i"]}], "barrier": {"at_25_C_kJ_per_mol": {"ωB97M-V": 14.3, "PBE0-D3(BJ)": 18.8, "r²SCAN-D4": 17.7, "LC-ωPBE-D3(BJ)": 20.6, "CCSD(T)": 16.7, "ωB97M-V in C-PCM": 18.3}, "range_over_the_methods_kJ_per_mol": 6.3, "that_range_as_percent_of_ωB97M-V's_barrier": 44, "by_ωB97M-V_it_runs": "from intermediate 1 to saddle 2", "its_parts_by_ωB97M-V_kJ_per_mol": {"energy_in_a_vacuum": -4.2, "the_continuum": 31.9, "zero_point_energy": -10.3, "thermal_enthalpy": 2.6, "minus_T_times_entropy": -5.7}, "the_same_rise_by_the_structures'_B3LYP-D4_kJ_per_mol": 10.2}, "rates": [{"celsius": 25, "barrier_by_ωB97M-V_kJ_per_mol": 14.3, "log10_of_the_rate_per_second_with_1_mol_per_L_of_etchant": {"ωB97M-V": 10.3, "PBE0-D3(BJ)": 9.5, "r²SCAN-D4": 9.7, "LC-ωPBE-D3(BJ)": 9.2, "CCSD(T)": 9.9, "ωB97M-V in C-PCM": 9.6}}, {"celsius": 80, "barrier_by_ωB97M-V_kJ_per_mol": 13.4, "log10_of_the_rate_per_second_with_1_mol_per_L_of_etchant": {"ωB97M-V": 10.9, "PBE0-D3(BJ)": 10.2, "r²SCAN-D4": 10.4, "LC-ωPBE-D3(BJ)": 10.0, "CCSD(T)": 10.2, "ωB97M-V in C-PCM": 9.0}}], "ways_into_side_wells": [{"from": "the reactants' complex", "to": "an adduct", "point": "saddle 3", "what": "Between the two ends of its descents, Si2–O8 forms and H16 moves from O8 to F6.", "unstable_mode_per_cm": "93i", "that_mode_mostly_changes": ["Si2–O8"], "free_energy_at_25_C_kJ_per_mol": {"ωB97M-V": 34.0, "PBE0-D3(BJ)": 34.8, "r²SCAN-D4": 28.5, "LC-ωPBE-D3(BJ)": 32.8, "CCSD(T)": 45.5, "ωB97M-V in C-PCM": 47.1}, "energy_without_thermal_terms_by_ωB97M-V_kJ_per_mol": -32.0, "centre": "Si2", "centre's_charge": 1.75, "centre's_neighbours": [{"atoms": "Si2–N5", "group": "NH₂, which leaves", "length_ang": 1.72, "bond_order": 0.81, "charge": -1.02, "hydrogen_bonds_accepted": 1}, {"atoms": "Si2–N1", "group": "NH₂", "length_ang": 1.7, "bond_order": 0.86, "charge": -1.04, "hydrogen_bonds_accepted": 0, "angle_from_the_leaving_atom": 128}, {"atoms": "Si2–N3", "group": "NH₂", "length_ang": 1.702, "bond_order": 0.83, "charge": -1.05, "hydrogen_bonds_accepted": 0, "angle_from_the_leaving_atom": 113}, {"atoms": "Si2–N4", "group": "NH₃", "length_ang": 1.903, "bond_order": 0.49, "charge": -0.77, "hydrogen_bonds_accepted": 0, "angle_from_the_leaving_atom": 96}, {"atoms": "Si2–O8", "group": "OH₂", "length_ang": 2.503, "bond_order": 0.15, "charge": -0.8, "hydrogen_bonds_accepted": 0, "angle_from_the_leaving_atom": 82}]}, {"from": "an adduct", "to": "an adduct", "point": "saddle 4", "what": "Between the two ends of its descents, H12 moves from F6 to O7 and H21 moves from O7 to N5.", "unstable_mode_per_cm": "712i", "that_mode_mostly_changes": ["N5–H21", "O7–H21", "O7–H12", "F6–H12"], "free_energy_at_25_C_kJ_per_mol": {"ωB97M-V": -1.1, "PBE0-D3(BJ)": -10.1, "r²SCAN-D4": -19.9, "LC-ωPBE-D3(BJ)": -7.8, "CCSD(T)": 6.9, "ωB97M-V in C-PCM": 5.9}, "energy_without_thermal_terms_by_ωB97M-V_kJ_per_mol": -56.9, "centre": "Si2", "centre's_charge": 1.73, "centre's_neighbours": [{"atoms": "Si2–N5", "group": "NH₂, which leaves", "length_ang": 1.811, "bond_order": 0.61, "charge": -0.94, "hydrogen_bonds_accepted": 1}, {"atoms": "Si2–N1", "group": "NH₂", "length_ang": 1.732, "bond_order": 0.79, "charge": -1.05, "hydrogen_bonds_accepted": 0, "angle_from_the_leaving_atom": 114}, {"atoms": "Si2–N3", "group": "NH₂", "length_ang": 1.729, "bond_order": 0.8, "charge": -1.05, "hydrogen_bonds_accepted": 0, "angle_from_the_leaving_atom": 117}, {"atoms": "Si2–N4", "group": "NH₃", "length_ang": 2.082, "bond_order": 0.37, "charge": -0.78, "hydrogen_bonds_accepted": 0, "angle_from_the_leaving_atom": 85}, {"atoms": "Si2–O8", "group": "OH", "length_ang": 1.741, "bond_order": 0.6, "charge": -0.96, "hydrogen_bonds_accepted": 0, "angle_from_the_leaving_atom": 95}], "other_changing_bonds": [{"atoms": "N5–H21", "length_ang": 1.405, "bond_order": 0.34}, {"atoms": "F6–H12", "length_ang": 1.117, "bond_order": 0.43}, {"atoms": "O7–H12", "length_ang": 1.237, "bond_order": 0.4}, {"atoms": "O7–H21", "length_ang": 1.134, "bond_order": 0.51}]}], "net_reaction": {"about": "That bond's reaction with the neutral reagent, between separate molecules in the continuum with no explicit water, each at 1 mol/L but for water, which is pure. Against eight measured equilibria, ωB97M-V's net reactions are 28 kJ/mol (109%) too favourable for the four in which HF replaces a borate's OH, and 6 (47%) off on average for the rest. Against the NBS tables (Wagman et al., J. Phys. Chem. Ref. Data 11, Suppl. 2, 1982), ωB97M-V in SMD hydrates a lone HF 14 kJ/mol (43%) too weakly, and a water 4 kJ/mol (16%) too strongly, which by itself makes the side with HF too high.", "smiles": "F + N[Si](N)(N)N >> N + N[Si](N)(N)F", "free_energy_at_25_C_kJ_per_mol": {"ωB97M-V": -97.4, "PBE0-D3(BJ)": -93.3, "r²SCAN-D4": -100.8, "LC-ωPBE-D3(BJ)": -94.6, "CCSD(T)": -95.3, "ωB97M-V in C-PCM": -98.0}, "energy_without_thermal_terms_by_ωB97M-V_kJ_per_mol": -91.0}, "other_saddles_or_held_points": {"about": "These are the structures' own B3LYP-D4 energies, with no thermal terms, above the reactants' complex. None is on the paths above.", "list": [{"between": ["the products' complex", "an adduct"], "is_a_saddle": true, "energy_kJ_per_mol": 2.6, "changing_bonds_ang": ["Si–N 2.51"]}, {"between": ["an adduct", "an adduct"], "is_a_saddle": true, "energy_kJ_per_mol": 22.0, "changing_bonds_ang": ["Si–F 2.33"]}, {"between": ["an adduct", "an adduct"], "is_a_saddle": true, "energy_kJ_per_mol": 28.0, "changing_bonds_ang": ["Si–F 2.40"]}, {"between": ["the reactants' complex", "intermediate 2"], "is_a_saddle": true, "energy_kJ_per_mol": 30.8, "changing_bonds_ang": ["Si–F 2.39"]}]}, "starts_in_the_search": 9331, "series": ["Si–NH₂, with NH₂ or OH on the centre, in which what changes is the number of OH groups on the centre", "Si–NH₂, with NH₂ or F on the centre, in which what changes is the number of F groups on the centre", "Si–NH₂, with NH₂ or NHSiH₃ on the centre, in which what changes is the number of NHSiH₃ groups on the centre", "Si(NH₂)₃ bound to N, in which what changes is the group that leaves", "Si(NH₂)₃–NH₂ with each etchant"], "structures_ang": {"the separate cluster": ["N -1.198 -1.166 0.421", "Si 0.000 -0.001 -0.001", "N 0.064 1.573 0.702", "N -0.334 0.322 -1.661", "N 1.466 -0.730 0.536", "H -1.166 -1.616 1.333", "H -2.162 -1.032 0.125", "H -0.646 2.262 0.464", "H 0.356 1.682 1.670", "H -0.529 -0.448 -2.296", "H 0.169 1.063 -2.143", "H 2.333 -0.197 0.517", "H 1.647 -1.711 0.332"], "the reactants' complex": ["N 0.364 -0.355 1.371", "Si 1.242 -0.119 -0.227", "N 0.795 -1.564 -1.041", "N 2.818 0.248 0.290", "N 0.658 1.169 -1.142", "F -2.204 -0.115 1.063", "O -2.146 -1.482 -1.204", "O -2.442 2.405 0.449", "H 0.642 0.345 2.068", "H 0.545 -1.272 1.799", "H 1.103 -1.659 -2.010", "H 0.938 -2.453 -0.561", "H 3.519 0.547 -0.385", "H 3.250 -0.253 1.064", "H -0.196 1.105 -1.689", "H 0.938 2.131 -0.969", "H -0.705 -0.272 1.259", "H -2.268 -0.972 -0.364", "H -1.169 -1.573 -1.255", "H -3.299 2.697 0.791", "H -2.383 1.441 0.694"], "saddle 1": ["N -0.028 -1.870 -0.131", "Si 0.766 -0.256 0.411", "N 1.823 0.230 -0.832", "N -0.353 0.610 1.358", "N 1.880 -0.801 1.620", "F -0.750 0.345 -1.199", "O -0.631 2.925 -1.610", "O -3.252 -0.248 -0.676", "H 0.676 -2.584 -0.347", "H -0.631 -2.260 0.603", "H 2.786 0.468 -0.611", "H 1.490 0.666 -1.684", "H -0.078 0.941 2.279", "H -1.109 1.151 0.953", "H 1.533 -1.114 2.524", "H 2.691 -1.352 1.349", "H -0.610 -1.731 -0.964", "H -0.665 1.945 -1.446", "H 0.068 3.245 -1.021", "H -2.306 -0.011 -0.865", "H -3.300 -0.300 0.290"], "intermediate 1": ["N -0.193 1.763 -2.018", "Si -0.172 0.883 -0.531", "N 0.858 -0.597 -1.477", "N -1.424 -0.318 -0.206", "N 1.170 0.969 0.601", "F -1.045 2.091 0.314", "O 1.262 -1.048 2.582", "O -1.271 -2.066 1.945", "H -0.482 2.737 -2.023", "H 0.401 1.547 -2.813", "H 0.354 -0.974 -2.286", "H 1.770 -0.286 -1.825", "H -1.566 -1.032 -0.921", "H -2.333 0.101 -0.009", "H 2.106 0.811 0.230", "H 1.192 1.825 1.156", "H 1.040 -1.388 -0.851", "H -1.319 -1.404 1.191", "H 1.223 -0.332 1.892", "H -1.962 -1.789 2.565", "H 0.391 -1.491 2.482"], "intermediate 2": ["N -0.135 -0.092 1.466", "Si 0.968 0.364 0.167", "N 0.247 0.889 -1.349", "N 2.665 0.088 0.340", "N 0.779 -1.544 -0.521", "F 1.069 1.973 0.749", "O -2.562 0.634 -1.563", "O -2.890 -0.115 1.118", "H -1.893 -0.069 1.230", "H -0.072 0.525 2.276", "H 0.475 0.354 -2.186", "H 0.392 1.877 -1.557", "H 3.288 0.870 0.519", "H 3.159 -0.691 -0.085", "H -0.199 -1.778 -0.719", "H 1.117 -2.241 0.150", "H 1.298 -1.706 -1.390", "H -1.576 0.736 -1.484", "H -2.825 0.382 -0.651", "H -0.064 -1.051 1.808", "H -3.238 0.592 1.682"], "saddle 2": ["N -0.345 -0.426 1.183", "Si 0.723 0.534 0.215", "N 0.105 0.663 -1.393", "N 2.374 0.446 0.638", "N 1.368 -1.968 -0.789", "F 0.421 2.072 0.734", "O -2.779 0.630 -1.246", "O -2.780 0.885 1.607", "H -1.875 0.467 1.542", "H 0.051 -0.757 2.064", "H 0.391 -0.050 -2.060", "H 0.217 1.583 -1.821", "H 2.909 1.307 0.719", "H 2.957 -0.332 0.345", "H 0.546 -2.453 -1.158", "H 1.715 -2.542 -0.018", "H 2.080 -2.008 -1.523", "H -1.794 0.611 -1.333", "H -2.915 0.762 -0.284", "H -0.755 -1.229 0.706", "H -2.613 1.803 1.870"], "the products' complex": ["N -0.651 1.190 0.834", "Si -0.783 -0.541 0.621", "N -2.304 -0.222 -0.649", "N -1.808 -1.573 1.541", "N 3.293 0.204 -0.951", "F 0.562 -0.831 1.644", "O 1.281 2.170 -1.056", "O 0.002 -1.171 -0.734", "H -1.470 1.776 0.680", "H 0.597 1.832 -0.425", "H -2.027 0.395 -1.418", "H -2.618 -1.096 -1.081", "H -1.510 -1.932 2.442", "H -2.813 -1.653 1.414", "H 4.231 0.513 -1.219", "H 0.897 -1.483 -0.539", "H -3.126 0.203 -0.210", "H 3.065 -0.590 -1.554", "H 1.999 1.481 -1.030", "H -0.187 1.494 1.689", "H 3.369 -0.167 -0.001"], "saddle 3": ["N 1.589 -0.208 -1.606", "Si 0.151 0.029 -0.730", "N -0.080 1.618 -0.166", "N -1.004 0.011 -2.243", "N -0.734 -1.140 0.169", "F 0.608 0.590 3.288", "O -1.848 0.323 2.495", "O 1.742 -0.209 1.187", "H 1.587 -0.657 -2.519", "H 2.473 -0.338 -1.122", "H -0.552 1.763 0.724", "H -1.687 -0.166 1.661", "H -1.001 -0.874 -2.766", "H -1.979 0.190 -1.974", "H -1.368 -1.761 -0.334", "H 1.298 0.101 2.050", "H 0.662 2.301 -0.299", "H -0.753 0.749 -2.911", "H -0.235 -1.666 0.882", "H 2.051 -1.109 1.364", "H -0.921 0.451 2.851"], "saddle 4": ["N -1.190 -1.089 -0.597", "Si 0.171 -0.090 -0.982", "N 0.295 1.066 -2.262", "N -0.804 1.399 0.098", "N 1.413 0.004 0.332", "F -1.289 0.424 2.857", "O 0.557 -0.991 2.501", "O 1.011 -1.307 -1.900", "H -1.346 -1.956 -1.103", "H 0.245 -1.894 2.332", "H -0.235 1.930 -2.306", "H -0.430 -0.277 2.718", "H -1.035 1.112 1.061", "H -0.253 2.259 0.172", "H 2.289 -0.447 0.059", "H -2.034 -0.772 -0.131", "H 0.597 0.764 -3.185", "H -1.687 1.663 -0.349", "H 1.660 0.956 0.616", "H 1.104 -2.156 -1.449", "H 0.961 -0.597 1.517"]}, "run_times": ["search by a learned potential (OrbMol-v2) plus a model of solvation, 5 runs (8 to 21 atoms): 65 to 1,872 s each on 16 vCPUs (AMD EPYC, Intel Xeon).", "convergence of saddles, with the descents to their ends, by B3LYP-D4 in C-PCM water, in PySCF, 8 runs (21 atoms): 185 to 492 s each on 8 vCPUs (AMD EPYC, Intel Xeon).", "relaxation of the lowest candidates by B3LYP-D4 in C-PCM water, in PySCF, 4 runs (21 atoms): 161 to 295 s each on 8 vCPUs (AMD EPYC).", "vibrations by B3LYP-D4 in C-PCM water, in PySCF, 8 runs (21 atoms): 238 to 412 s each on 16 vCPUs (AMD EPYC, Intel Xeon).", "def2-TZVPD single points in PySCF, in four functionals in SMD water, and in ωB97M-V also in C-PCM and a vacuum, 15 runs (2 to 21 atoms): 11 to 570 s each on 4 vCPUs (AMD EPYC, Intel Xeon).", "relaxation of the lowest candidates by B3LYP-D4 in C-PCM water, in PySCF, 5 runs (2 to 13 atoms): 12 to 100 s each on 4 vCPUs (AMD EPYC, Intel Xeon).", "vibrations by B3LYP-D4 in C-PCM water, in PySCF, 5 runs (2 to 13 atoms): 7 to 189 s each on 4 vCPUs (AMD EPYC).", "search by a learned potential (OrbMol-v2) plus a model of solvation, 2 runs (2 to 4 atoms): 11 to 14 s each on 4 vCPUs (AMD EPYC)."]}